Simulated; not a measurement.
{"formula": "C4H5AgN2", "space_group": "P2_1/c", "property": "spin–orbit splittings at the band edges", "method": {"name": "r²SCAN with spin–orbit coupling", "program": "dft", "known_error": "In our tests on 11 semiconductors with no atom heavier than tellurium, r²SCAN's split-off energies were typically 5% under the measured ones (in Carrier and Wei, arXiv:cond-mat/0403409), while its gaps are usually too narrow, and its spin splittings have had only one test against measurement (Sakano et al., arXiv:1205.3005)."}, "notes": ["The bands, and so the gap, were made self-consistent with spin–orbit coupling, with no atom moved.", "The crystal has an inversion, which with time reversal keeps every level twofold, so no band's spins are split.", "Coordinates of k are in the reciprocal axes of the conventional cell.", "The remaining notes are on the crystal's structure and ground state.", "The gap in r²SCAN+rVV10 is typically 20 to 30% too narrow, by our tests."], "caution": "The crystal's structure or ground state is in some doubt; see the notes after the results.", "structure": {"cell": {"a": 7.372, "b": 5.81, "c": 12.807, "beta": 121.6}, "sites": [["Ag", "2a", 0, 0, 0], ["Ag", "2b", 0.5, 0, 0], ["C", "4e", 0.1565, 0.0655, 0.2717], ["C", "4e", 0.2646, 0.5463, 0.8818], ["C", "4e", 0.2666, 0.7368, 0.2443], ["C", "4e", 0.308, 0.5442, 0.1841], ["N", "4e", 0.1581, 0.5724, 0.685], ["N", "4e", 0.3353, 0.746, 0.3643], ["H", "4e", 0.0805, 0.2317, 0.2492], ["H", "4e", 0.1594, 0.4796, 0.1054], ["H", "4e", 0.3848, 0.0973, 0.7482], ["H", "4e", 0.2975, 0.4918, 0.9704], ["H", "4e", 0.4125, 0.5981, 0.1517]], "relaxed_in": "r²SCAN+rVV10", "starting_structure": "a measured one from the Crystallography Open Database"}, "values": {"r²SCAN_gap_without_the_coupling_eV": 3.78, "r²SCAN_gap_with_the_coupling_eV": 3.76, "valence_top_at": "Γ", "conduction_bottom_at": "zone-boundary point k = (0, 0.5, 0.5)", "valence_spin_splitting_meV": 0, "valence_spin_splitting_coefficient_α_eV_Å": 0, "conduction_spin_splitting_meV": 0, "conduction_spin_splitting_coefficient_α_eV_Å": 0}, "ground_state": {"method": "r²SCAN+rVV10", "program": "dft", "energy_above_hull_meV_per_atom": 194, "magnetic_order": "none"}, "notes_on_the_results": {"notes": ["Without the coupling, neither edge is a threefold level that lies clear of the other bands, so no split-off energy is given.", "The remaining notes are on the crystal's structure and ground state.", "Its volume ends 9% smaller and its cell's a ends 7% shorter than in the measured structure from which it began. The calculation leaves out thermal and zero-point expansion."]}, "run_times": {"this_property": ["r²SCAN single point (48 atoms, 18 k-points): 15 s on 4 vCPUs (AMD EPYC).", "r²SCAN single point (48 atoms, 90 k-points): 13 s on 16 vCPUs (AMD EPYC).", "r²SCAN single point with band energies, 2 runs (48 atoms, 18 k-points): 10 s (bands at 26 k-points) and 20 s (bands at 73 k-points) on 16 vCPUs (AMD EPYC).", "r²SCAN+SOC single point with band energies (48 atoms, 18 k-points, with a search for the band edges over many further k-points): 22 s on 16 vCPUs (AMD EPYC).", "Together these used 18 vCPU-minutes."]}}